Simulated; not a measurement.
{"material": "amorphous Al₅₂Mg₂₄Zr₂₄ oxide", "family": "silicate glasses and oxynitrides", "design": {"base": "Al", "second": "Mg", "second_percent": 24, "third": "Zr", "third_percent": 24, "fourth": null, "fourth_percent": 0, "nitrogen": 0}, "nominal_atomic_percent": {"Al": 20.8, "Mg": 9.6, "O": 60.0, "Zr": 9.6}, "method": "One cell of this glass, which learned potentials quenched from the melt and DFT then relaxed. One cell's values scatter about the glass's. Springs kept the hot anions from pairing. So fast a quench leaves more disorder than a real glass has, and the composition may really crystallise or unmix. VASP then calculated the cells in r²SCAN+rVV10 at one k-point, without spin. A cell counts as relaxed if no force is over 0.15 eV/Å. A learned potential proposes how the ions follow a strain or a field, and directions in which it slides are pinned. That can leave one cell's modulus a fifth too high. The moduli are Voigt's averages, an upper bound. Neighbours are counted within 1.32 times the cation's usual distance to its three nearest anions, and their means are over the cations. The mean bond length averages each kind of bond's median. The formation energy is from the elements' crystals and molecules, whose runs had their own cutoff and k-meshes, with no correction. The electrons' responses are plain r²SCAN's. The spectrum is of independent electrons on a finer mesh, with the empty bands raised by HSE06's shift. Tauc's line is fitted where α is 30,000 to 200,000 per cm, and no gap is given where it ends well below the cells' lowest transitions. The index is at 633 nm, from ε∞ in a finite field, with that spectrum's dispersion.", "check_against_measurements": {"summary": "Against measurements on dense films and bulk glasses of oxides and oxynitrides, this method's mean error, and its root-mean-square error in a change, were: density 1% low and 5% (45 cases); Young's modulus 18% low and 21% (29 cases); index 1% high and 3% (34 cases); dielectric constant κ 3% low and 37% (76 cases); Tauc gap 13% low and 23% (31 cases, and 1 with no value). Over amorphous materials of all sorts, they were 1% high and 2% for 50 bond lengths, and 1% high and 13% for 53 coordination numbers. No formation energy or thermal conductivity was compared.", "properties": {"density": {"bar": "met", "least_change_taken_as_resolved": "12%"}, "Young's modulus": {"bar": "missed, with an error in a change of 21% (23% among films), against a bar of 11% and 64% for predicting no change", "least_change_taken_as_resolved": "26%"}, "refractive index": {"bar": "missed, with an error in a change of 4.1% among films, against a bar of 3.5% and 19% for predicting no change", "least_change_taken_as_resolved": "7%"}, "dielectric constant κ": {"bar": "missed, with an error in a change of 37% (45% among films), against a bar of 15% and 90% for predicting no change", "least_change_taken_as_resolved": "57%"}, "Tauc gap": {"bar": "missed, with an error in a change of 23%, against a bar of 9% and 39% for predicting no change", "least_change_taken_as_resolved": "26%"}, "mean bond length": {"bar": "missed, with an error in a change of 2.7% among films, against a bar of 2% and 22% for predicting no change", "least_change_taken_as_resolved": "4%"}, "mean coordination number": {"bar": "missed, with an error in a change of 13% (15% among films), against a bar of 10% and 69% for predicting no change", "least_change_taken_as_resolved": "17%"}}}, "atoms_in_the_cell": {"Al": 22, "Mg": 10, "O": 63, "Zr": 10}, "density_g_per_cm3": 3.834, "youngs_modulus_gpa": 155.631, "mean_coordination": 5.071, "mean_bond_length_angstrom": 1.955, "formation_energy_ev_per_atom": -3.284, "bulk_modulus_gpa": 134.961, "shear_modulus_gpa": 59.501, "failures": [], "structure_from_the_learned_potential": {"cubic_cell_side_angstrom": 10.611, "positions_angstrom": {"Al": [[2.29, 5.862, 0.776], [8.976, 0.907, 9.754], [8.385, 8.273, 10.322], [5.217, 8.338, 6.145], [8.472, 2.994, 1.275], [0.602, 6.092, 4.198], [7.607, 6.508, 2.102], [3.125, 9.929, 0.82], [1.302, 5.444, 7.252], [7.09, 8.872, 3.884], [10.128, 8.984, 4.525], [7.919, 3.422, 6.167], [8.791, 4.123, 3.789], [5.946, 1.234, 6.872], [5.832, 4.661, 0.453], [0.66, 3.495, 2.365], [0.482, 9.952, 9.257], [3.304, 6.105, 5.434], [4.833, 7.461, 0.772], [7.248, 3.443, 9.021], [3.595, 4.867, 3.104], [0.569, 8.165, 6.716]], "Mg": [[5.48, 9.499, 8.884], [7.175, 6.163, 8.143], [10.358, 6.29, 9.555], [6.154, 5.956, 5.006], [2.75, 10.235, 6.312], [6.131, 3.056, 3.493], [9.279, 0.904, 3.589], [3.467, 8.254, 3.27], [4.191, 5.209, 8.556], [5.209, 0.297, 3.892]], "O": [[10.525, 4.686, 3.429], [7.617, 1.696, 6.332], [7.264, 3.651, 0.213], [3.481, 10.098, 4.169], [9.489, 3.59, 5.427], [5.982, 9.482, 5.078], [2.652, 0.788, 1.739], [2.884, 6.025, 9.78], [0.692, 6.559, 0.772], [3.031, 6.201, 7.169], [8.602, 7.788, 1.423], [8.494, 9.716, 4.423], [0.099, 0.824, 10.167], [5.968, 5.086, 9.278], [6.684, 10.016, 2.65], [8.065, 1.17, 0.656], [6.088, 2.147, 8.499], [4.024, 8.915, 7.333], [8.524, 6.901, 9.29], [0.874, 1.977, 7.766], [9.288, 10.36, 8.427], [5.378, 1.933, 5.117], [7.702, 4.363, 7.566], [7.03, 9.398, 10.209], [4.612, 7.916, 9.699], [0.892, 7.132, 8.204], [4.103, 1.038, 7.144], [2.106, 9.336, 10.098], [8.908, 2.546, 9.128], [6.221, 6.409, 0.983], [9.545, 8.572, 6.282], [5.334, 1.584, 2.217], [0.535, 2.025, 3.351], [4.502, 0.315, 10.271], [0.637, 6.465, 5.907], [1.778, 4.078, 6.02], [7.012, 7.147, 3.641], [3.861, 3.573, 7.59], [2.344, 5.991, 3.915], [5.067, 4.281, 2.177], [4.423, 4.833, 4.874], [3.618, 6.54, 1.778], [10.339, 7.47, 3.533], [1.368, 9.493, 7.726], [6.223, 7.013, 6.691], [3.238, 3.077, 3.516], [1.223, 9.102, 5.16], [4.616, 3.386, 10.498], [9.98, 0.721, 5.519], [6.563, 10.234, 7.435], [0.475, 4.647, 8.624], [2.164, 1.349, 5.346], [2.38, 2.408, 10.185], [4.557, 9.047, 1.524], [8.204, 4.898, 2.289], [4.278, 7.452, 4.907], [2.012, 8.987, 2.117], [10.464, 10.018, 2.962], [10.085, 8.885, 10.351], [2.188, 4.293, 1.669], [8.258, 2.514, 3.019], [10.222, 3.278, 0.944], [7.202, 4.283, 4.751]], "Zr": [[0.451, 2.374, 5.904], [8.462, 10.327, 6.592], [3.646, 2.566, 1.48], [1.724, 0.217, 3.501], [4.014, 2.081, 8.953], [0.115, 8.322, 1.634], [3.574, 2.85, 5.665], [2.793, 7.929, 8.709], [6.269, 0.162, 0.946], [0.47, 2.806, 9.523]]}}, "structure_relaxed_by_dft": {"cubic_cell_side_angstrom": 10.608, "positions_angstrom": {"Al": [[2.289, 5.851, 0.769], [8.964, 0.91, 9.738], [8.381, 8.27, 10.322], [5.21, 8.337, 6.144], [8.469, 3.001, 1.273], [0.6, 6.085, 4.196], [7.607, 6.504, 2.103], [3.129, 9.929, 0.815], [1.302, 5.443, 7.253], [7.095, 8.869, 3.883], [10.126, 8.978, 4.52], [7.912, 3.418, 6.166], [8.788, 4.12, 3.789], [5.942, 1.236, 6.885], [5.826, 4.658, 0.454], [0.66, 3.494, 2.362], [0.473, 9.948, 9.25], [3.301, 6.109, 5.428], [4.831, 7.458, 0.773], [7.238, 3.449, 9.018], [3.598, 4.873, 3.095], [0.57, 8.163, 6.708]], "Mg": [[5.475, 9.501, 8.892], [7.175, 6.165, 8.147], [10.356, 6.283, 9.552], [6.162, 5.953, 5.01], [2.748, 10.24, 6.308], [6.131, 3.055, 3.486], [9.289, 0.906, 3.581], [3.479, 8.259, 3.262], [4.203, 5.228, 8.538], [5.218, 0.298, 3.901]], "O": [[10.52, 4.679, 3.429], [7.615, 1.693, 6.336], [7.263, 3.656, 0.212], [3.49, 10.089, 4.176], [9.484, 3.578, 5.424], [5.997, 9.48, 5.089], [2.668, 0.779, 1.749], [2.888, 6.017, 9.771], [0.696, 6.557, 0.765], [3.03, 6.209, 7.162], [8.6, 7.784, 1.424], [8.496, 9.72, 4.418], [0.091, 0.824, 10.161], [5.967, 5.087, 9.279], [6.694, 10.006, 2.647], [8.057, 1.178, 0.644], [6.071, 2.159, 8.5], [4.016, 8.915, 7.326], [8.524, 6.894, 9.295], [0.922, 1.964, 7.776], [9.286, 10.354, 8.416], [5.381, 1.936, 5.121], [7.691, 4.367, 7.561], [7.029, 9.395, 10.211], [4.603, 7.919, 9.699], [0.888, 7.13, 8.204], [4.099, 1.039, 7.144], [2.104, 9.343, 10.092], [8.903, 2.55, 9.112], [6.218, 6.407, 0.988], [9.543, 8.563, 6.27], [5.334, 1.58, 2.234], [0.542, 2.02, 3.34], [4.49, 0.309, 10.274], [0.64, 6.462, 5.904], [1.774, 4.079, 6.023], [7.011, 7.144, 3.644], [3.853, 3.586, 7.593], [2.341, 5.98, 3.913], [5.071, 4.281, 2.175], [4.425, 4.839, 4.878], [3.617, 6.531, 1.775], [10.335, 7.461, 3.531], [1.365, 9.488, 7.723], [6.202, 7.003, 6.7], [3.243, 3.083, 3.524], [1.222, 9.111, 5.155], [4.621, 3.371, 10.504], [9.982, 0.719, 5.523], [6.554, 10.238, 7.452], [0.472, 4.642, 8.619], [2.168, 1.355, 5.338], [2.375, 2.415, 10.208], [4.561, 9.046, 1.523], [8.201, 4.892, 2.29], [4.273, 7.459, 4.899], [2.019, 8.978, 2.113], [10.463, 10.011, 2.964], [10.08, 8.882, 10.349], [2.187, 4.291, 1.673], [8.263, 2.511, 3.015], [10.219, 3.282, 0.941], [7.198, 4.278, 4.748]], "Zr": [[0.457, 2.369, 5.916], [8.446, 10.316, 6.578], [3.643, 2.563, 1.484], [1.728, 0.207, 3.503], [3.987, 2.09, 8.947], [0.117, 8.321, 1.631], [3.58, 2.858, 5.658], [2.793, 7.933, 8.706], [6.262, 0.168, 0.95], [0.472, 2.803, 9.529]]}}, "run_times": ["melt and quench on the learned potential PET-MAD-S 1.6 (with VASP's single points, to correct its pressure), 6 runs (98 to 105 atoms): 5,794 to 7,471 s each on 4 vCPUs (AMD EPYC).", "r²SCAN+rVV10 relaxation in VASP, 6 runs (98 to 105 atoms): 188 to 360 s each on 16 vCPUs (AMD EPYC, Intel Xeon).", "r²SCAN response to a field in VASP, 4 runs (98 to 105 atoms): 567 to 1,304 s each on 16 vCPUs (AMD EPYC, Intel Xeon).", "r²SCAN+rVV10 force constants in VASP, 4 runs (98 to 105 atoms): 478 to 838 s each on 16 vCPUs (AMD EPYC, Intel Xeon).", "r²SCAN+rVV10 elastic constants in VASP, 6 runs (98 to 105 atoms): 582 to 1,129 s each on 16 vCPUs (AMD EPYC, Intel Xeon).", "HSE06 levels in VASP, 4 runs (98 to 105 atoms): 107 to 226 s each on 16 vCPUs (AMD EPYC, Intel Xeon).", "r²SCAN optical spectrum in VASP, 4 runs (98 to 105 atoms): 330 to 720 s each on 16 vCPUs (AMD EPYC, Intel Xeon)."]}